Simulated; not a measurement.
{"formula": "Ca3Zn3Te2O12", "space_group": "Ia-3d", "property": "point defect", "of": {"defect": "N on O's site"}, "method": {"name": "DD-RSH-CAM supercell at one k-point, with the atoms held where r²SCAN left them after a search in PBEsol, and corrected for its size", "program": "VASP 6.6.1, with our DFT code for the band gap and the permittivities, and pydefect 0.10.1 for the correction", "known_error": "Four deep acceptors' levels were 0.4 to 1.2 eV deeper than measured."}, "notes": ["Charges from +1 to −1 were calculated, in a supercell of 80 atoms whose images lie 10.9 Å apart. There, at one mean-value k-point, away from Γ, VASP relaxed ten defect structures with PBEsol, and then, with r²SCAN, the best at each charge that the defect held. A relaxation stops, often at its first step in the second functional, once it is predicted to gain under 4 meV more in the first or 8 meV in the second, and that gain is counted. One that runs out of steps may have up to 50 meV left. The size correction (after Kumagai and Oba) uses a static permittivity of 10.1.", "VASP then ran DD-RSH-CAM on three of the defect's structures and on the perfect cell, with the atoms held. Those are the states that were stable in r²SCAN or might become so, and the hybrid hasn't tested any other charge. The valence-band top is the perfect cell's highest level, moved by r²SCAN's step from its k-point to the true top, and the gap of 6.0 eV is DD-RSH-CAM's by our DFT code. These values leave out spin–orbit coupling, which hardly changes the ground state's gap. DD-RSH-CAM's share of exact exchange falls from 100% at short range to 28% at long range, which is the inverse of the crystal's electronic permittivity, and is half way between at 0.3 Å.", "Each charge's spin was chosen at a k-point that splits degenerate levels, and in PBEsol unless another came close there, so a higher one may be the true one. Only the nearest neighbours are listed, so longer bonds may be left out.", "In our tests on nine oxides of Zn, Cd or main-group metals, DD-RSH-CAM's gap was always wider than the measured one, by 0.7 eV on average. So this gap may be too wide, and levels may lie nearer one edge or both than is given.", "The remaining notes are on the crystal's structure and ground state.", "The gap in r²SCAN is typically 20 to 30% too narrow, by our tests."], "caution": "Some of these results are doubtful; see the notes after them.", "structure": {"cell": {"a": 12.575}, "sites": [["Ca", "24c", 0.125, 0, 0.25], ["Zn", "24d", 0.375, 0, 0.25], ["Te", "16a", 0, 0, 0], ["O", "96h", 0.0268, 0.0499, 0.6429]], "relaxed_in": "r²SCAN", "starting_structure": "a measured one from the Crystallography Open Database"}, "values": {"host_band_gap_eV": 6.01, "stable_charges": [1, 0, -1], "transition_levels": [{"charges": "+1/0", "above_valence_band_eV": 2.62, "below_conduction_band_eV": 3.39}, {"charges": "0/-1", "above_valence_band_eV": 4.01, "below_conduction_band_eV": 2.0}]}, "ground_state": {"method": "r²SCAN", "program": "our DFT code", "energy_above_hull_meV_per_atom": 0, "magnetic_order": "none"}, "notes_on_the_results": {"notes": ["As the Fermi level rises through the gap, the defect's charge goes from +1 to 0, then −1. (+1/0) lies 2.62 eV above the valence-band top and 3.39 eV below the conduction-band bottom. (0/−1) lies 4.01 eV above the valence-band top and 2.00 eV below the conduction-band bottom.", "Counting from the valence-band top, the study from r²SCAN's energies, in HSE06's gap of 4.2 eV, has (+1/0) at 1.35 eV; (0/−1) at 2.64 eV. That puts (+1/0) 2.88 eV and (0/−1) 1.59 eV below HSE06's conduction-band bottom.", "At a charge of −1, it has 1 Zn at 1.87 Å, 1 Te at 1.91 Å and 2 Ca at 2.39 Å, where O had 1 Zn at 1.93 Å, 1 Te at 1.93 Å and 2 Ca at 2.42 to 2.55 Å. At a charge of 0, with one unpaired electron and 82% of the atoms' spin on one N, it has 1 Zn at 1.92 Å, 1 Te at 2.00 Å and 2 Ca at 2.52 to 2.57 Å, where O had 1 Zn at 1.93 Å, 1 Te at 1.93 Å and 2 Ca at 2.42 to 2.55 Å. At a charge of +1, with two unpaired electrons and 81% of the atoms' spin on one N, it has 1 Zn at 1.96 Å, 1 Te at 2.06 Å and 2 Ca at 2.68 to 2.81 Å, where O had 1 Zn at 1.93 Å, 1 Te at 1.93 Å and 2 Ca at 2.42 to 2.55 Å.", "At a charge of +1, DD-RSH-CAM leaves a force of 1.1 eV/Å, net of any in the perfect cell, on an atom, so that state might gain up to some tenths of an eV by relaxing."]}, "run_times": {"this_property": ["Our DFT code, r²SCAN DFPT permittivity and Born charges with their ground state (80 atoms, 3×3×3 k-mesh, further k-points of its own for the field's response): 63 s on 16 vCPUs (AMD EPYC).", "Our DFT code, RPA@r²SCAN dielectric matrix at one q-point with its ground state (80 atoms, 1 k-point, 4,148 empty bands, 100 eV screening cutoff): 8.2 min on 16 vCPUs (Intel Xeon).", "Our DFT code, DD-RSH-CAM single point (80 atoms, 2×2×2 k-mesh): 6.9 min on 32 vCPUs (Intel Xeon).", "Our DFT code, r²SCAN single point (80 atoms, 3×3×3 k-mesh): 11 s on 16 vCPUs (AMD EPYC).", "Our DFT code, HSE06 single point (80 atoms, 2×2×2 k-mesh): 2.8 min on 32 vCPUs (AMD EPYC).", "Our DFT code, r²SCAN single point with band energies (80 atoms, 3×3×3 k-mesh, bands at 4 k-points): 17 s on 16 vCPUs (AMD EPYC).", "Our DFT code, r²SCAN DFPT Γ-point phonons, permittivity and Born charges with their ground state (80 atoms, 3×3×3 k-mesh, further k-points of its own for the field's response): 24 min on 16 vCPUs (Intel Xeon).", "pydefect, finite-size charge corrections, 11 runs: 1 to 2 s each on 4 vCPUs, summing to 21 s.", "Its runs, timed or not, include those on the perfect crystal, and the semilocal search for the defect's structures."]}}